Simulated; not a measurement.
{"material": "amorphous SiO₂/largely crystalline HfO₂ with an oxide layer of 50% Ba and 50% Rb", "family": "dipole layers between amorphous silica and largely crystalline hafnia", "design": {"dopant": "Ba", "codopant": "Rb", "share": 50}, "added_cations_1e14_per_cm2": {"Ba": 3.63, "Rb": 3.63}, "method": "Learned potentials made this structure. NEP89 quenched the two films, and PET-MAD relaxed them, and then, with every mass set to 25 u, melted the middle of the stack at 5000 K, held it at 3200 K for 4.5 ps, cooled it to 1400 K in 9 ps and then to 100 K, and relaxed it. r²SCAN at 500 eV (PAW, Γ point, dipole correction) then relaxed it for up to 12 steps, towards 0.12 eV/Å. Atoms tagged 0 stayed where the potentials put them, and those tagged 2 moved as one body. The undoped stacks' and crystalline oxides' values were calculated beforehand in the DFT code, with the same PAW files. A threshold shift is the vacuum step of a blank, which is the same stack with a layer of HfO₂, less this stack's.", "check_against_measurements": "This method missed its check: for six elements, differences between mean shifts were 0.32 V off, where 0.25 was allowed and predicting no change gives 0.44. That supports a large change's direction, and not its size. The other quantities are unchecked. No measured shift was compared for Ba. No measured shift was compared for Rb.", "limits": "There is no silicon channel, gate metal or fixed charge, and the layer was put at the interface by hand. The potentials have no explicit long-range electrostatics. PET-MAD's energies favour large dipoles more than r²SCAN's do, so it probably exaggerates differences between layers. The slab's free faces can set its gap. The melt's height is fixed by an assumed volume for each oxide, which the added thickness mostly repeats.", "note": "This is one small glass. Its step scatters from glass to glass by 0.6 to 1.2 V, depending on the layer, so only the mean of many is a prediction. A state's shares are as the DFT code divides it among the atoms, and another division would give other shares.", "zero_of_the_shifts": "The blank only adds HfO₂ to HfO₂, which should shift nothing, yet its vacuum step lies 0.26 ± 0.05 V from that of the stack with no layer, for an unknown cause. So the zero of these shifts is unsure by about that much, and those from the blank were mostly more negative than the measured ones.", "threshold_shift_of_all_cells_V": {"mean": -1.64, "standard_error": 0.106, "cells": 126, "mean_from_the_stack_with_no_layer": -1.378}, "r2SCAN": {"vacuum_step_hafnia_less_silica_eV": 2.291, "slab_gap_eV": 1.521, "highest_filled_state_shares": {"O": 0.91, "Si": 0.0, "Hf": 0.02, "Ba": 0.07, "Rb": 0.0}, "lowest_empty_state_shares": {"O": 0.58, "Si": 0.39, "Hf": 0.0, "Ba": 0.0, "Rb": 0.03}, "threshold_shift_V": -3.557, "largest_force_left_eV_per_angstrom": 0.885, "dopants": {"Ba": {"effective_coordination_number": 3.9, "oxygen_bond_angstrom": 2.538, "share_of_its_oxygens_on_Si": 0.23, "share_of_its_oxygens_on_Hf": 0.77}, "Rb": {"effective_coordination_number": 5.57, "oxygen_bond_angstrom": 3.005, "share_of_its_oxygens_on_Si": 0.68, "share_of_its_oxygens_on_Hf": 0.32}}, "Si_O_Si_bridges": 46, "oxygens_on_one_Si": 4, "O_O_bonds": 0}, "structure_from_the_learned_potentials": {"cell_angstrom": [10.5, 10.5, 29.0], "elements": "O O Si O O O O O O Si Si O Si Si Si O O O Si O O O Si O O O Si Si O O Si O O O Si O Si O O Si O O O O O Si O Si O Si Si O O Si Si Si O O O O O Si O O O O Si Si O O O O Hf O O Hf Hf O O Hf O O O Hf O O O O O O O O O Hf O O O Hf Hf O O Hf O Hf O O Hf O Hf O Hf O O O Hf O Hf Hf O O O O O Hf Hf O Hf Hf Hf Hf O O O O O O Hf O O O O Hf O O O Ba O Ba Rb O Ba O Ba Rb O O Rb Rb", "tags": "01111011100000101111101111100001011011100010001001100011011011101101010121122121111122211211222211222111122221212111122222112112111111221122222211111111111111", "positions_angstrom": [[4.499, 5.243, 7.827], [1.76, 3.121, 9.76], [6.61, 3.497, 11.302], [8.618, 8.603, 14.958], [3.997, 0.686, 11.267], [5.368, 9.921, 7.656], [6.925, 4.597, 12.479], [9.01, 0.313, 10.311], [0.095, 8.622, 10.693], [0.792, 3.009, 8.477], [7.914, 2.068, 6.203], [8.447, 5.785, 8.336], [2.76, 0.124, 5.462], [0.438, 2.083, 5.692], [7.717, 6.788, 9.433], [2.792, 8.955, 5.049], [1.935, 6.96, 11.633], [8.285, 8.34, 9.548], [1.124, 8.304, 11.969], [8.15, 6.126, 10.839], [2.194, 9.491, 12.033], [0.823, 3.657, 5.308], [5.482, 8.603, 12.572], [6.08, 1.019, 9.657], [8.605, 8.955, 12.259], [7.986, 2.848, 10.771], [1.524, 2.234, 11.179], [3.788, 9.513, 7.85], [1.086, 4.467, 7.758], [6.609, 2.054, 5.198], [2.963, 7.455, 5.88], [6.124, 6.709, 9.238], [4.731, 3.863, 5.572], [5.881, 2.202, 11.974], [5.035, 5.468, 9.356], [4.02, 1.155, 5.044], [3.565, 6.6, 11.733], [0.286, 8.129, 13.329], [4.336, 8.039, 11.548], [8.201, 5.135, 6.879], [9.337, 1.757, 5.45], [6.716, 5.608, 6.31], [10.386, 2.29, 11.548], [8.079, 3.522, 6.907], [2.84, 0.066, 7.082], [6.01, 0.874, 8.072], [5.829, 4.199, 10.051], [5.057, 2.26, 5.73], [9.622, 5.495, 6.109], [9.261, 1.948, 10.435], [5.584, 0.784, 11.197], [3.342, 8.028, 7.357], [1.396, 0.926, 5.002], [5.08, 5.308, 6.297], [2.801, 10.275, 10.748], [7.531, 6.111, 12.352], [7.493, 1.018, 7.393], [1.583, 0.772, 10.386], [3.907, 5.785, 13.013], [1.676, 6.366, 5.897], [3.791, 5.841, 10.277], [9.152, 8.104, 13.591], [9.807, 2.666, 9.077], [4.261, 6.503, 5.499], [3.263, 9.518, 9.389], [8.784, 6.459, 13.329], [0.707, 5.04, 6.246], [9.054, 9.221, 10.747], [0.707, 1.94, 7.274], [2.304, 2.684, 12.433], [5.08, 1.998, 7.343], [6.186, 9.895, 11.74], [9.148, 4.71, 22.459], [5.655, 10.295, 20.305], [7.581, 10.3, 18.488], [3.897, 2.123, 23.564], [7.397, 2.124, 23.566], [7.495, 5.084, 18.217], [5.646, 6.072, 23.939], [2.12, 8.914, 18.503], [3.987, 7.823, 18.34], [5.71, 7.502, 20.119], [2.196, 3.818, 16.247], [9.169, 8.851, 18.88], [0.393, 8.846, 22.183], [9.149, 3.268, 23.988], [3.896, 8.845, 22.18], [0.25, 7.633, 18.312], [3.998, 2.538, 18.104], [3.9, 6.124, 21.98], [7.212, 2.466, 18.185], [9.146, 7.454, 20.279], [7.391, 8.844, 22.181], [9.141, 9.958, 22.466], [7.394, 6.126, 21.98], [9.142, 0.824, 23.938], [2.153, 4.939, 20.295], [0.406, 6.192, 19.84], [5.644, 9.962, 22.469], [7.401, 3.595, 22.172], [2.146, 3.265, 23.982], [0.392, 0.967, 19.901], [5.829, 9.387, 16.688], [5.635, 3.823, 18.293], [9.13, 4.938, 20.314], [0.397, 6.126, 21.979], [5.649, 4.712, 22.457], [5.645, 0.827, 23.945], [0.393, 7.369, 23.569], [7.475, 7.775, 18.294], [3.895, 7.37, 23.569], [5.057, 8.993, 14.01], [9.14, 8.514, 23.993], [5.69, 4.98, 20.218], [9.02, 3.689, 18.31], [2.112, 7.438, 19.994], [7.402, 6.318, 19.858], [0.395, 2.122, 23.563], [2.144, 6.07, 23.935], [3.899, 3.594, 22.171], [2.145, 0.823, 23.936], [0.392, 0.875, 21.979], [0.378, 4.76, 18.301], [7.315, 1.234, 19.872], [7.391, 7.369, 23.57], [3.877, 5.144, 18.29], [2.333, 3.851, 18.194], [2.144, 9.957, 22.464], [5.636, 9.041, 18.654], [3.921, 6.419, 19.855], [0.276, 10.206, 18.372], [9.183, 10.194, 20.432], [5.578, 2.289, 20.062], [2.12, 10.263, 20.347], [3.902, 0.875, 21.982], [2.144, 8.513, 23.992], [3.844, 1.243, 19.77], [1.91, 2.223, 19.46], [7.392, 0.875, 21.982], [0.397, 3.595, 22.169], [5.642, 8.516, 23.998], [2.148, 4.709, 22.457], [9.145, 6.072, 23.937], [5.647, 3.27, 23.984], [3.826, 10.327, 18.39], [6.44, 7.058, 15.963], [9.258, 2.202, 19.71], [3.738, 10.384, 15.757], [0.224, 5.289, 10.618], [5.67, 4.24, 16.349], [4.054, 3.788, 14.561], [2.138, 8.9, 16.557], [7.81, 0.788, 16.23], [0.245, 3.271, 14.507], [6.495, 7.285, 12.602], [9.401, 2.785, 16.654], [1.025, 6.601, 15.922], [0.096, 9.659, 7.868]]}, "structure_after_r2SCAN": {"cell_angstrom": [10.5, 10.5, 29.0], "elements": "O O Si O O O O O O Si Si O Si Si Si O O O Si O O O Si O O O Si Si O O Si O O O Si O Si O O Si O O O O O Si O Si O Si Si O O Si Si Si O O O O O Si O O O O Si Si O O O O Hf O O Hf Hf O O Hf O O O Hf O O O O O O O O O Hf O O O Hf Hf O O Hf O Hf O O Hf O Hf O Hf O O O Hf O Hf Hf O O O O O Hf Hf O Hf Hf Hf Hf O O O O O O Hf O O O O Hf O O O Ba O Ba Rb O Ba O Ba Rb O O Rb Rb", "tags": "01111011100000101111101111100001011011100010001001100011011011101101010121122121111122211211222211222111122221212111122222112112111111221122222211111111111111", "positions_angstrom": [[4.499, 5.243, 7.827], [1.671, 3.119, 9.81], [6.579, 3.415, 11.278], [8.771, 8.668, 14.96], [4.013, 0.542, 11.405], [5.368, 9.921, 7.656], [6.827, 4.537, 12.434], [8.771, 0.296, 10.234], [-0.063, 8.798, 10.627], [0.792, 3.009, 8.477], [7.914, 2.068, 6.203], [8.447, 5.785, 8.336], [2.76, 0.124, 5.462], [0.438, 2.083, 5.692], [7.778, 6.678, 9.52], [2.792, 8.955, 5.049], [1.78, 7.014, 11.201], [8.17, 8.28, 9.569], [0.957, 8.249, 11.795], [8.304, 5.975, 10.879], [2.02, 9.441, 12.022], [0.823, 3.657, 5.308], [5.436, 8.539, 12.368], [5.988, 1.078, 9.631], [8.496, 8.895, 12.258], [8.004, 2.86, 10.762], [1.486, 2.118, 11.139], [3.788, 9.513, 7.85], [1.086, 4.467, 7.758], [6.609, 2.054, 5.198], [2.963, 7.455, 5.88], [6.183, 6.566, 9.306], [4.731, 3.863, 5.572], [5.928, 2.088, 11.975], [5.047, 5.4, 9.375], [4.02, 1.155, 5.044], [3.355, 6.666, 11.584], [0.17, 7.854, 13.142], [4.135, 8.14, 11.426], [8.201, 5.135, 6.879], [9.337, 1.757, 5.45], [6.716, 5.608, 6.31], [10.342, 1.987, 11.508], [8.079, 3.522, 6.907], [2.84, 0.066, 7.082], [6.01, 0.874, 8.072], [5.767, 4.058, 10.016], [5.057, 2.26, 5.73], [9.622, 5.495, 6.109], [9.203, 1.886, 10.376], [5.585, 0.706, 11.175], [3.342, 8.028, 7.357], [1.396, 0.926, 5.002], [5.08, 5.308, 6.297], [2.845, 10.139, 10.809], [7.445, 6.04, 12.293], [7.493, 1.018, 7.393], [1.724, 0.714, 10.307], [3.516, 5.968, 12.973], [1.676, 6.366, 5.897], [3.814, 5.819, 10.247], [9.076, 8.053, 13.578], [9.797, 2.578, 9.038], [4.261, 6.503, 5.499], [3.278, 9.5, 9.364], [8.498, 6.449, 13.453], [0.707, 5.04, 6.246], [8.862, 9.226, 10.736], [0.707, 1.94, 7.274], [2.18, 2.553, 12.449], [5.08, 1.998, 7.343], [6.224, 9.77, 11.494], [9.172, 5.53, 22.412], [5.676, 11.122, 20.201], [7.579, 11.217, 18.324], [3.921, 2.944, 23.518], [7.421, 2.945, 23.52], [7.478, 5.979, 18.188], [5.67, 6.893, 23.893], [2.14, 9.744, 18.402], [3.978, 8.644, 18.217], [5.716, 8.34, 19.981], [2.036, 4.478, 16.341], [9.188, 9.727, 18.76], [0.417, 9.667, 22.136], [9.173, 4.088, 23.942], [3.92, 9.666, 22.133], [0.272, 8.5, 18.243], [4.009, 3.385, 18.115], [3.924, 6.945, 21.934], [7.303, 3.388, 18.384], [9.188, 8.328, 20.188], [7.415, 9.665, 22.135], [9.165, 10.779, 22.419], [7.418, 6.946, 21.934], [9.166, 1.645, 23.892], [2.234, 5.776, 20.193], [0.401, 7.103, 19.797], [5.668, 10.783, 22.422], [7.425, 4.416, 22.126], [2.17, 4.086, 23.936], [0.403, 1.779, 19.867], [5.898, 10.04, 16.551], [5.629, 4.579, 18.513], [9.113, 5.79, 20.252], [0.421, 6.947, 21.933], [5.673, 5.533, 22.411], [5.669, 1.648, 23.898], [0.417, 8.19, 23.522], [7.53, 8.632, 18.265], [3.919, 8.191, 23.522], [5.159, 8.99, 13.817], [9.165, 9.334, 23.947], [5.707, 5.809, 20.207], [9.057, 4.578, 18.363], [2.135, 8.278, 19.906], [7.445, 7.198, 19.843], [0.419, 2.943, 23.516], [2.168, 6.891, 23.889], [3.923, 4.415, 22.124], [2.169, 1.644, 23.889], [0.417, 1.696, 21.933], [0.383, 5.656, 18.317], [7.39, 1.992, 19.865], [7.415, 8.19, 23.523], [3.977, 5.966, 18.175], [2.343, 4.682, 18.309], [2.168, 10.778, 22.417], [5.663, 9.846, 18.516], [3.937, 7.262, 19.773], [0.297, 11.085, 18.254], [9.153, 11.053, 20.342], [5.578, 3.119, 20.042], [2.19, 11.054, 20.229], [3.926, 1.696, 21.935], [2.168, 9.334, 23.945], [3.87, 1.969, 19.705], [1.935, 3.01, 19.442], [7.416, 1.696, 21.936], [0.421, 4.416, 22.122], [5.666, 9.337, 23.951], [2.172, 5.53, 22.411], [9.169, 6.893, 23.891], [5.671, 4.09, 23.937], [3.903, 11.174, 18.188], [6.613, 7.402, 16.128], [9.366, 3.046, 19.684], [3.974, 10.671, 15.399], [0.206, 4.325, 13.678], [5.918, 4.612, 16.313], [3.99, 4.299, 14.999], [2.052, 9.73, 16.404], [7.283, 2.239, 16.264], [0.888, 1.576, 15.563], [6.307, 7.14, 12.159], [9.383, 3.559, 16.742], [0.916, 7.174, 15.956], [0.235, 9.644, 8.141]]}, "run_times": ["melt and quench of 2 cells with the learned potential PET-MAD, 64 runs (158 atoms): 2,030 to 7,822 s each on 4 vCPUs (AMD EPYC, Intel Xeon).", "r²SCAN relaxation, 126 runs (158 atoms): 132 to 1,208 s each on 16 vCPUs (AMD EPYC, Intel Xeon).", "HSE06 single point, 4 runs (158 atoms): 403 to 913 s each on 16 vCPUs (AMD EPYC, Intel Xeon)."]}